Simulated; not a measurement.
{"formula": "C12H32O22Yb2", "space_group": "P-1", "property": "Bader charges", "method": {"name": "r²SCAN+rVV10, with Bader's analysis of the density", "program": "our DFT code", "known_error": "In our tests on over 100 crystals, our DFT code's and VASP's mean charges of an element differed by 0.01 e in the median, and by about 0.3 e at most, in perchlorates, where our DFT code's match a calculation with all the electrons."}, "notes": ["Sites are numbered by element in the order of the structure's list, and are given only where an element's atoms differ by 0.05 e or more.", "A Bader charge is not an oxidation state: in a salt it's usually smaller, and in an alloy it also counts how the atoms share the space.", "Our own script averages the atoms' charges, and gives any maximum of the density on a bond between two like atoms of a non-metal or metalloid to those atoms.", "The values leave out spin–orbit coupling.", "The remaining notes are on the crystal's structure and ground state.", "r²SCAN binds trivalent Yb too weakly, by about 0.6 eV for each Yb atom beyond its usual error, and divalent YbCl₂ by 0.4, in our tests against measurement. It also puts Yb's filled 4f levels too high, which narrows the gap of a compound of divalent Yb or closes it.", "Beside the open 4f shell of trivalent Ce, Eu or Yb, the gap in r²SCAN+rVV10 usually opens at the 4f levels, and was 4 to 8 times too narrow in our tests on five oxides.", "With spin–orbit coupling a gap in r²SCAN+rVV10 is usually too narrow, so it needn't be nearer the real one than the gap without.", "r²SCAN+rVV10 can choose the wrong magnetic order, or give one to a crystal that really has none."], "caution": "The crystal's structure or ground state is in some doubt; see the notes after the results.", "values": {"mean_charges_e": {"Yb": 2.26, "H": 0.42, "C": 0.83, "O": -1.28}, "charges_of_unlike_sites_e": {"H1": 0.65, "H2": 0.65, "H3": 0.08, "H4": 0.65, "H5": 0.64, "H6": 0.05, "H7": 0.09, "H8": 0.64, "H9": 0.65, "H10": 0.04, "H11": 0.63, "H12": 0.63, "H13": 0.62, "H14": 0.08, "H15": 0.62, "H16": 0.08, "C1": 1.67, "C2": 0.01, "C3": 1.65, "C4": 0.01, "C5": -0.01, "C6": 1.66, "O1": -1.27, "O2": -1.31, "O3": -1.3, "O4": -1.28, "O5": -1.29, "O6": -1.24, "O7": -1.27, "O8": -1.24, "O9": -1.28, "O10": -1.29, "O11": -1.29}, "mean_basin_volumes_Å3": {"Yb": 11.6, "H": 3.4, "C": 6.7, "O": 16.2}}, "structure": {"cell": {"a": 6.382, "b": 9.516, "c": 10.291, "alpha": 78.79, "beta": 89.67, "gamma": 69.85}, "sites": [["Yb", "2i", 0.1183, 0.375, 0.1801], ["H", "2i", 0.0254, 0.8354, 0.6269], ["H", "2i", 0.1034, 0.298, 0.6428], ["H", "2i", 0.0942, 0.8519, 0.1547], ["H", "2i", 0.1275, 0.2181, 0.4602], ["H", "2i", 0.2025, 0.0112, 0.6263], ["H", "2i", 0.2343, 0.9818, 0.9573], ["H", "2i", 0.2803, 0.5144, 0.5693], ["H", "2i", 0.3564, 0.1832, 0.6358], ["H", "2i", 0.344, 0.4558, 0.8929], ["H", "2i", 0.3219, 0.6835, 0.1646], ["H", "2i", 0.3548, 0.5737, 0.7652], ["H", "2i", 0.3044, 0.914, 0.4281], ["H", "2i", 0.3622, 0.8404, 0.6479], ["H", "2i", 0.3199, 0.6587, 0.4495], ["H", "2i", 0.3396, 0.9876, 0.2853], ["H", "2i", 0.4419, 0.9051, 0.0877], ["C", "2i", 0.0859, 0.7314, 0.0024], ["C", "2i", 0.2127, 0.7829, 0.0944], ["C", "2i", 0.2925, 0.4749, 0.3763], ["C", "2i", 0.3439, 0.8745, 0.0182], ["C", "2i", 0.3746, 0.5344, 0.4828], ["C", "2i", 0.4954, 0.2119, 0.0702], ["O", "2i", 0.0375, 0.8004, 0.8841], ["O", "2i", 0.025, 0.6162, 0.0448], ["O", "2i", 0.0823, 0.2189, 0.3678], ["O", "2i", 0.087, 0.5297, 0.3376], ["O", "2i", 0.1954, 0.2022, 0.6177], ["O", "2i", 0.2273, 0.9141, 0.5986], ["O", "2i", 0.2656, 0.5139, 0.8057], ["O", "2i", 0.3628, 0.8896, 0.3439], ["O", "2i", 0.4239, 0.3579, 0.0447], ["O", "2i", 0.4221, 0.3709, 0.3219], ["O", "2i", 0.4219, 0.1429, 0.1665]], "relaxed_in": "r²SCAN+rVV10", "starting_structure": "a measured one from the Crystallography Open Database"}, "ground_state": {"method": "r²SCAN+rVV10", "program": "our DFT code", "energy_above_hull_meV_per_atom": 57, "magnetic_order": "ferromagnetic", "kind_of_order_is_decided_in_this_method": false}, "notes_on_the_results": {"notes": ["The remaining notes are on the crystal's structure and ground state.", "Its volume ends 6% smaller than in the measured structure from which it began. The calculation leaves out thermal and zero-point expansion.", "The magnetic order is undecided, since the lowest states are too close to rank with confidence."]}, "run_times": {"this_property": ["Our DFT code, r²SCAN+rVV10 single point with Bader charges (68 atoms, 72 k-points, spin-polarised): 4.8 min on 16 vCPUs (AMD EPYC)."]}}